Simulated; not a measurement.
{"formula": "CaIrZnIn", "space_group": "C2/m", "property": "orbital make-up of the electronic states", "method": {"name": "r²SCAN, with Löwdin's projections of the states", "program": "our DFT code", "known_error": "In our tests on 61 crystals, our DFT code and VASP agreed within 0.05 eV on a centre and 1 point on a share nine times in ten, but another choice of orbitals often changes a share by 10 to 60% of itself, and typically moves a centre by 0.1 eV, or by 0.3 for an early metal's d and 0.7 for a metal's p."}, "notes": ["Our DFT code projects the states on free atoms' orbitals, made orthogonal by Löwdin's method, and our own script averages over energy, so counts and shares are approximate.", "A shell's centre is the mean energy of the middle 80% of its filled states, over all its element's atoms, and its marks are the means around their 10% and 90% points. Its count includes its share of the bonds, so a formally empty shell has one too.", "In our tests against measurement (in arXiv:1505.05245 and arXiv:2007.11150), r²SCAN put the d states of Zn and Cd 1.6 to 3.2 eV too high.", "Energies are from the Fermi level, and states are counted down to −12 eV, or −17 for Zn 3d, In 5s and In 5p. A shell may have gaps between its marks, so its centre is a mean and needn't be a level. Weight in a distant band can pull a mark far out, and the centre too.", "Densities of states are of both spins, and are converged to about 5%, except beside narrow peaks and in dips. Those at the Fermi level are averaged over about 0.1 eV, so beside a steep edge they take in its tail.", "The rest of the states lies in shells that aren't named, such as most elements' outer s, or in no orbital, as between the atoms. Most metals' empty p shells aren't projected on, so their neighbours' counts and shares take in part of that weight.", "The empty d shell of Ca is projected on for the shares, and not for the counts.", "The d shell of Ca is wide enough to take in part of the neighbours' states, so its weight at the Fermi level can be too high.", "These states are calculated without spin–orbit coupling, which would split In 5p and Ir 5d."], "values": {"filled_shells": {"Ir 5d": {"electrons_per_atom": 8.5, "centre_eV": -2.24, "lower_mark_eV": -4.0, "upper_mark_eV": -1.1}, "Zn 3d": {"electrons_per_atom": 10.0, "centre_eV": -7.2, "lower_mark_eV": -7.4, "upper_mark_eV": -6.8}, "In 5s": {"electrons_per_atom": 1.3, "centre_eV": -5.79, "lower_mark_eV": -8.4, "upper_mark_eV": -1.7}, "In 5p": {"electrons_per_atom": 2.4, "centre_eV": -3.04, "lower_mark_eV": -6.6, "upper_mark_eV": -0.5}}, "states_at_the_fermi_level_per_eV_per_atom": 0.51, "mean_states_per_eV_per_atom_in_ranges_from_the_fermi_level": {"−1.5 to 0 eV": 0.51, "−0.3 to 0 eV": 0.47, "0 to 0.3 eV": 0.47, "0 to 1.5 eV": 0.45}, "shares_at_the_fermi_level_percent": {"In 5p": 27, "Ir 5d": 25, "Ca 3d": 17, "In 5s": 4, "Zn 3d": 1, "the rest": 27}, "states_at_the_fermi_level_per_eV_per_atom_of_its_element": {"Ca 3d": 0.35, "Ir 5d": 0.53, "Zn 3d": 0.015, "In 5s": 0.079, "In 5p": 0.55}}, "structure": {"cell": {"a": 10.542, "b": 4.178, "c": 7.592, "beta": 90.6}, "sites": [["Ca", "4i", 0.0635, 0, 0.2715], ["Ir", "4i", 0.2183, 0, 0.7383], ["Zn", "4i", 0.3315, 0, 0.4434], ["In", "4i", 0.3562, 0, 0.053]], "relaxed_in": "r²SCAN", "starting_structure": "a calculated one from the Open Quantum Materials Database"}, "ground_state": {"method": "r²SCAN", "program": "our DFT code", "energy_above_hull_meV_per_atom": 49, "magnetic_order": "none"}, "notes_on_the_results": {"notes": ["Within 1.5 eV of the Fermi level the density of states, per eV and atom and averaged over about 0.1 eV, is highest (0.91) at the lower end of that range. Within 1.5 eV of the Fermi level it is lowest (0.33) at −0.85 eV."]}, "run_times": {"this_property": ["Our DFT code, r²SCAN single point with density of states, 2 runs (8 atoms, 405 k-points, 2,601-point k-mesh for the density of states): 46 to 54 s each on 16 vCPUs (AMD EPYC).", "Of these, the runs added for the analysis of the shells (methods run: r²SCAN) used 14 vCPU-minutes.", "Of these, the runs added for the analysis of the Fermi level (methods run: r²SCAN) used 12 vCPU-minutes.", "A calculation may also rest on runs that weren't added for it."]}}